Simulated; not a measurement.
{"film": "amorphous InGaZnO₄ of low density (4.75 g/cm³)", "defect": "one added H", "method": "Plane-wave PAW DFT in VASP 6.6.1, with the potentials In_d, Ga_d_GW, Zn, O and H, at 450 eV, in a periodic amorphous cell of about 72 metal atoms, made self-consistent at the one k-point (¼, ¼, ¼). Each run begins with a rough one in PBEsol, which in a charged cell gives a BRMIX warning, as it starts from neutral atoms. Every run is a single point at a structure that r²SCAN relaxed in our DFT code, in a cell that a learned potential had quenched. A defect's structure is a minimum from a search about one site. It needn't be the lowest there, nor its charge the stable one. The cell has one defect for about 100 O, and a uniform background cancels any charge. Its O are matched to the perfect film's by the least movement, which also names any vacant site, and a distance from the defect is from the nearest of that site and its H. r²SCAN and LAK are meta-GGAs, and HSE06 is a screened hybrid. A quadrupole coupling, as NMR sees it, is C_Q = eQV_zz/h, where V_zz is the largest principal value in size of the electric field gradient at the nucleus, with the atoms at rest and no spin. η is that tensor's asymmetry, from 0 to 1, and near 1 the sign of C_Q means little. Q is 2.85783 for ²H, −25.58 for ¹⁷O, 772 for ¹¹⁵In, 107 for ⁷¹Ga and 122 for ⁶⁷Zn, in mb (Pyykkö, Mol. Phys. 116, 1328, 2018), the last good to 8%. The cores are frozen, so their polarisation is left out. The atoms described are any H, any hydroxyl's O, the nearest metal to any H on metal and, where electrons are trapped, the nearby metal or pair of metals whose spheres gain most s electrons in r²SCAN. Beside an H, those must also match the metals that hold the electrons in our DFT code. If that leaves no O or no metal, the most changed one is added, which is that within 4 Å whose 1s level the defect moves most, up or down. In, Ga and Zn count as bonded to O within 2.65, 2.35 and 2.5 Å, and to H within 2.45, 2.2 and 2.25, and H to O within 1.3.", "film's_making": "The film is modelled by 8 cubic, periodic and stoichiometric cells of 168 atoms, with no surface and no hydrogen of their own. A learned potential cooled each from a melt, at 10 K/ps from 1,900 to 700 K, in a swollen box that it then released, which left it less dense, with wider voids. r²SCAN relaxed the cells to zero pressure, though a cube keeps a shear stress of about 1 GPa, and aged them: it put a vacancy (neutral, and +2) or a proton at each O, or a hydride beside each metal atom, relaxed, undid that and relaxed again, and kept any form that was over 0.04 eV lower with no O–O or metal–metal bond. A wider search can still find lower ones. A sputtered or ALD film isn't made so, and its structure may differ.", "known_errors": "Against PySCF's r²SCAN with all electrons in 11 small molecules, the gradients at In, Ga and Zn were on average 10 to 12% too small with the usual potentials, and 2 to 4% with semicore ones, which free the next s and p shells. With either they were about 4% too small at O, and 3% too large at H. In four cells of amorphous InGaZnO₄, semicore potentials raised In's by 10%, Ga's by 9% and Zn's by 4%. No value here is corrected for that. In five defects' cells with the usual potentials, a cutoff of 600 eV or four k-points moved an element's in r²SCAN by under 1% on average. No larger cell was tried, and no second code has repeated a film.", "lab_check": "Against seven measured couplings of Zn, Ga and O in crystalline oxides and hydroxides, r²SCAN's median miss was 20%, which misses our bar of 15%, LAK's 20% and HSE06's 18%. r²SCAN's were 20 to 26% too small at three Ga, 43% at the one Zn, and up to 17% too large at three O. With semicore potentials, which we tried afterwards, its median miss was 18%. We found none at In or H, or in a film.", "series": "Quadrupole couplings: added H atoms in amorphous InGaZnO₄ of low density (4.75 g/cm³)", "cell": {"name": "cell 7, site 148", "atoms_with_no_defect": "In24 Ga24 Zn24 O96", "side_Å": 13.74, "film's_density_g/cm³": 4.75}, "charge": "+1", "hydrogen_is": "a hydroxyl", "atoms_within_4_Å_of_the_defect_or_described_below,_by_their_numbers_in_this_cell,_xyz_in_Å": "H 168: 0.00 0.00 0.00; O 123: -0.15 -0.93 -0.22; Ga 44: 1.05 -1.67 -1.45; In 1: -1.71 -1.83 1.07; O 90: -2.94 -0.21 0.86; O 72: -1.21 -0.53 2.81; O 86: 1.70 -0.88 2.50; O 148: 2.72 -0.95 -1.33; Ga 25: 0.41 0.18 3.25; O 125: 0.15 -1.38 -3.06; Zn 48: 1.37 -2.65 1.89; O 99: 0.75 1.96 2.98; O 163: 1.01 -3.45 -0.91; Ga 37: -2.69 0.61 2.50; In 21: -1.89 -0.85 -3.24; O 144: -0.43 -3.28 1.97; O 75: -3.27 -1.24 -1.73", "nuclei": [{"nucleus": "²H of atom 168", "is": "a hydroxyl's H", "neighbours_(and_how_many_O_each_metal_has)": "nearest O at 0.964 and 3.07 Å; its O has Ga at 1.87 Å (4 O), In at 2.21 Å (6 O)", "C_Q_MHz": {"r²SCAN": 0.307, "LAK": 0.308, "HSE06": 0.308}, "η": {"r²SCAN": 0.08, "LAK": 0.08, "HSE06": 0.08}}, {"nucleus": "¹⁷O of atom 123", "is": "a hydroxyl's O", "neighbours_(and_how_many_O_each_metal_has)": "Ga at 1.87 Å (4 O), In at 2.21 Å (6 O); H at 0.964 Å", "from_the_defect_Å": 0.96, "in_the_perfect_film": "Ga at 1.84 Å (4 O), In at 2.11 Å (6 O), In at 2.20 Å (5 O)", "moved_from_there_Å": 0.64, "in_the_perfect_film_in_r²SCAN": {"C_Q_MHz": 4.88, "η": 0.36}, "C_Q_MHz": {"r²SCAN": 7.46, "LAK": -7.31, "HSE06": 7.61}, "η": {"r²SCAN": 0.92, "LAK": 0.97, "HSE06": 0.88}}, {"nucleus": "¹¹⁵In of atom 21", "is": "the most changed metal within 4 Å", "neighbours": "O at 1.99, 2.05, 2.09 and 2.11 Å; nearest metal In at 3.21 Å", "from_the_defect_Å": 3.85, "in_the_perfect_film": "O at 2.03, 2.12, 2.13, 2.14 and 2.20 Å; nearest metal Ga at 3.02 Å", "moved_from_there_Å": 0.7, "in_the_perfect_film_in_r²SCAN": {"C_Q_MHz": 163, "η": 0.57}, "C_Q_MHz": {"r²SCAN": -318, "LAK": -311, "HSE06": -339}, "η": {"r²SCAN": 0.71, "LAK": 0.71, "HSE06": 0.7}}], "other_atoms_within_4_Å": {"columns": "the atom (and its neighbours), its distance from the defect in Å, C_Q in MHz in the perfect film in r²SCAN, the same here in r²SCAN, LAK and HSE06, and η here in r²SCAN", "rows": ["Ga 44 (4 O) 2.45 -18.2 10.5 10.8 11.2 0.81", "In 1 (6 O) 2.72 144 -236 -234 -248 0.29", "O 90 (InGa2) 3.07 4.51 5.07 4.61 5.32 0.19", "O 72 (InGa2) 3.10 3.81 3.75 3.41 3.94 0.68", "O 86 (Ga2Zn) 3.15 4.80 4.84 4.40 5.05 0.26", "O 148 (InGaZn) 3.18 5.40 -5.35 -5.00 -5.57 0.93", "Ga 25 (4 O) 3.28 -9.9 -8.5 -8.6 -9.2 0.75", "O 125 (InGa2) 3.36 4.77 5.85 5.37 6.11 0.29", "Zn 48 (4 O) 3.54 30.7 30.4 31.2 30.8 0.33", "O 99 (GaZn2) 3.64 4.72 4.66 4.36 4.76 0.49", "O 163 (Ga2Zn) 3.71 4.76 5.26 4.92 5.39 0.21", "Ga 37 (4 O) 3.72 -22.4 -22.2 -22.3 -23.5 0.88", "O 144 (In2Zn2) 3.85 -3.58 -3.66 -3.56 -3.79 0.44", "O 75 (In2Ga) 3.90 5.29 5.74 5.36 5.97 0.19"]}, "run_times": ["r²SCAN ground state, with core levels and field gradients, in VASP, 2 runs (168 to 169 atoms): 765 to 931 s each on 16 vCPUs (AMD EPYC).", "LAK ground state, with core levels and field gradients, in VASP (169 atoms): 1,313 s on 16 vCPUs (Intel Xeon).", "HSE06 ground state, with core levels and field gradients, in VASP (169 atoms): 3,392 s on 16 vCPUs (AMD EPYC)."]}